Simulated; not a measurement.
{"formula": "Ti2Ga3Al3", "space_group": "Pmmm", "property": "electric field gradients and quadrupole couplings", "method": {"name": "r²SCAN", "program": "dft", "known_error": "In our tests on 74 crystals, 83 quadrupole couplings of various elements lay typically 10% from the measured ones, and within 25% four times in five, though small ones can be far off."}, "notes": ["The gradients are for atoms at rest. Vzz is the tensor's principal value of largest size. A coupling is the size of eQVzz/h, for the isotope's tabulated quadrupole moment Q (Stone, IAEA, INDC(NDS)-0833, 2021). A site's number counts its element's sites in the structure's order."], "caution": "Some of these results are doubtful; see the notes after them.", "structure": {"cell": {"a": 3.929, "b": 3.952, "c": 7.875}, "sites": [["Ti", "2q", 0, 0, 0.2439], ["Ga", "1b", 0.5, 0, 0], ["Ga", "2t", 0.5, 0.5, 0.257], ["Al", "1d", 0.5, 0, 0.5], ["Al", "1e", 0, 0.5, 0], ["Al", "1g", 0, 0.5, 0.5]], "relaxed_in": "r²SCAN", "starting_structure": "a calculated one from the Alexandria database"}, "values": {"sites": {"Ti": {"Vzz_1e21_V_per_m2": -0.82, "asymmetry": 0.89, "isotope": "49Ti", "quadrupole_coupling_size_MHz": 4.92, "highest_NQR_line_MHz": 0.963}, "Ga1": {"Vzz_1e21_V_per_m2": 6.75, "asymmetry": 0.62, "isotope": "69Ga", "quadrupole_coupling_size_MHz": 27.9, "highest_NQR_line_MHz": 14.8}, "Ga2": {"Vzz_1e21_V_per_m2": 5.58, "asymmetry": 0.24, "isotope": "69Ga", "quadrupole_coupling_size_MHz": 23.1, "highest_NQR_line_MHz": 11.6}, "Al1": {"Vzz_1e21_V_per_m2": 1.67, "asymmetry": 0.3, "Vzz_axis": "along b", "isotope": "27Al", "quadrupole_coupling_size_MHz": 5.91, "highest_NQR_line_MHz": 1.74}, "Al2": {"Vzz_1e21_V_per_m2": 2.47, "asymmetry": 0.02, "Vzz_axis": "along a", "isotope": "27Al", "quadrupole_coupling_size_MHz": 8.77, "highest_NQR_line_MHz": 2.63}, "Al3": {"Vzz_1e21_V_per_m2": 1.53, "asymmetry": 0.55, "Vzz_axis": "along a", "isotope": "27Al", "quadrupole_coupling_size_MHz": 5.43, "highest_NQR_line_MHz": 1.55}}}, "ground_state": {"method": "r²SCAN", "program": "dft", "energy_above_hull_meV_per_atom": 57, "magnetic_order": "none"}, "notes_on_the_results": {"notes": ["By Löwdin's projections, Al1's p orbital along the axis of Vzz holds 0.64 electrons, and the two across it 0.78 each on average; Al2's p orbital along the axis of Vzz holds 0.60 electrons, and the two across it 0.75 each on average; Al3's p orbital along the axis of Vzz holds 0.64 electrons, and the two across it 0.77 each on average. These counts move charge from anions to cations, so they compare only between sites with like neighbours, and to about 0.03 electron. In our tests an imbalance of under 0.2 electron followed the gradient poorly.", "At Ti, Ga1 and Ga2, a coarser mesh of k-points may change the gradient by up to a quarter, or by 0.04 × 10²¹ V/m² where it is small.", "Where the asymmetry is near 1, Vzz's sign and axis say little."]}, "run_times": {"this_property": ["r²SCAN single point with electric field gradients, 2 runs (8 atoms): 10 s (1,408 k-points) and 18 s (3,150 k-points) on 16 vCPUs (AMD EPYC).", "r²SCAN single point (8 atoms, 700 k-points): 21 s on 4 vCPUs (AMD EPYC).", "Together these used 8.9 vCPU-minutes."]}}